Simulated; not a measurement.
{"formula": "K3Ba3IrO8", "space_group": "R-3m", "property": "Mössbauer parameters", "of": {"nucleus": "193Ir"}, "method": {"name": "r²SCAN", "program": "dft", "known_error": "These runs use the DFT code's usual PAW data, as the ground state did."}, "notes": ["The hyperfine field rests on the calculated magnetic order, leaves out its orbital and dipolar parts, which can be as large, and isn't given as a value. It has hardly been tested at this nucleus, and may be several times off.", "Spin–orbit coupling is left out, which can move the gradients at and beside Ir. In our tests it moved some heavy elements' by next to nothing, and Bi's in Bi₂Se₃ by over half.", "The gradients are those of the magnetic state, whose order, uneven filling of the orbitals or slight distortion can give a site a gradient or an asymmetry that the structure's symmetry forbids.", "The gradient at Ir depends on how its open d shell is filled, which spin–orbit coupling, left out here, can change. In our tests on four salts of Fe with nearly degenerate d orbitals, the splittings were mostly 1.6 to 3 times too large.", "The remaining notes are on the crystal's structure and ground state.", "Without a U, r²SCAN can turn an insulating oxide or halide with moments into a metal.", "The magnetic orders were compared without spin–orbit coupling, which is strong on Ir, and can change which is lowest.", "r²SCAN can give a metal moments that are too large, or that the real one lacks, and can choose the wrong order."], "caution": "The crystal's structure or ground state is in some doubt; see the notes after the results.", "values": {"sites": {"Ir": {"isomer_shift_mm_per_s": 1.17, "quadrupole_splitting_mm_per_s": 0.29, "Vzz_1e21_V_per_m2": 1.9, "asymmetry": 0, "Vzz_axis": "along c", "contact_hyperfine_field_T": null}}}, "structure": {"cell": {"a": 7.487, "c": 18.578}, "sites": [["K", "9d", 0.5, 0, 0.5], ["Ba", "9e", 0.5, 0, 0], ["Ir", "3a", 0, 0, 0], ["O", "6c", 0, 0, 0.2602], ["O", "18h", 0.1231, 0.8769, 0.0588]], "relaxed_in": "r²SCAN", "starting_structure": "a calculated one from the Alexandria database"}, "ground_state": {"method": "r²SCAN", "program": "dft", "energy_above_hull_meV_per_atom": 72, "magnetic_order": "ferromagnetic"}, "notes_on_the_results": {"notes": ["The parameters are for atoms at rest. Velocities are for the γ ray of 73 keV. The splitting has the sign of eQVzz, for the ground level's tabulated quadrupole moment Q of +751 mb (Stone, IAEA, INDC(NDS)-0833, 2021).", "At Ir the calculation gives a contact hyperfine field of −69.8 T, counted as positive along the crystal's net spin moment.", "By Löwdin's projections in the DFT code, Ir's d orbitals hold 6.49 electrons, and dxy + dx²−y² − (dxz + dyz)/2 − dz² is −0.02, with z along the axis of Vzz. These counts move charge from anions to cations, so they compare only between sites with like neighbours, and to about 0.03 electron. A positive imbalance makes Vzz more positive, but uneven p orbitals, which aren't counted, often outweigh it.", "The isomer shift is against Ir metal, from the density at the nucleus by a straight line that is fitted to the measured shifts of 7 sites. So few sites make the known error itself unsure, and five of them are complex ions, which we calculated in salts of our own choice.", "The remaining notes are on the crystal's structure and ground state.", "The Ir ions lie on a symmetry axis and, by a rough count from the net moment, may have their d level partly filled. Uniform strains that split it led to no clearly lower state, but no run started from a Jahn–Teller distortion that alternates from ion to ion. So r²SCAN could have missed a gap that needs such a distortion, or an order of the orbitals or charges.", "The ground state's Fermi level lies about 0.1 eV below a gap of about 0.5 eV, with 1 hole between them for every 15 atoms."]}, "run_times": {"this_property": ["r²SCAN single point with electric field gradients (15 atoms, 9×9×9 k-mesh, spin-polarised): 3.2 min on 4 vCPUs (Intel Xeon).", "r²SCAN single point with electric field gradients on a coarser k-mesh as a check (15 atoms, 7×7×7 k-mesh, spin-polarised): 75 s on 4 vCPUs (Intel Xeon).", "r²SCAN single point (15 atoms, 8×8×8 k-mesh, spin-polarised): 46 s on 16 vCPUs (Intel Xeon).", "Together these used 30 vCPU-minutes."]}}